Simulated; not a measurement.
{"formula": "MoRh3Zn2", "space_group": "P4/mmm", "property": "optical response and colour of a metal", "method": {"name": "r²SCAN", "program": "dft", "known_error": "In our tests on 21 metals, its reflectance near 633 nm missed the measured one by 4 percentage points in the median, but by 19 to 28 in copper, TiN and AuAl₂, and in an earlier test by 38 in VN."}, "notes": ["The spectrum is that of independent particles, without local fields or spin–orbit coupling. The free electrons' damping isn't calculated, but taken as 0.1 eV. The transitions between bands are smeared by 0.1 eV, and their lifetimes, which would smooth peaks and dips, are left out.", "A reflectance is a flat surface's at normal incidence, and the colour is that of its mirror reflection in daylight. They and ε are means over polarisations. The film is free-standing and has that mean ε, and the sunlight is AM1.5G. The sphere is far smaller than the wavelength, and a value for a range is a mean over photon energy. The dip is the lowest clear local minimum from 390 to 750 nm, and its place is only rough.", "The lowest plasmon is taken as the first energy at which ε₁ rises through zero with an ε₂ under 2, or under 5 if that zero is sharp. The strongest peak of energy loss can lie far higher. Over 8 eV ε₁ often grazes zero, so the plasmon can be many eV wide, and another zero could have counted. Its energy hasn't been tested against measurement."], "values": {"unscreened_plasma_energy_of_free_electrons_eV": 6.0, "least_unscreened_plasma_energy_over_polarisations_eV": 4.81, "polarisation_of_plasmon_and_onset": "across c", "lowest_plasmon_eV": 12.71, "interband_onset_eV": null, "reflectance_percent": {"450 nm": 56, "550 nm": 63, "633 nm": 63, "650 nm": 63}, "permittivity_at_633_nm": {"ε1": -4.5, "ε2": 28}, "dip_in_reflectance": {"wavelength_nm": 460, "reflectance_percent": 56}, "interband_ε2": {"0.5 eV": 57, "0.75 eV": 43, "1 eV": 39, "1.25 eV": 32, "1.5 eV": 33, "2 eV": 27, "3 eV": 19, "5 eV": 7.8}, "plasmonic_quality_−ε1/ε2_at_633_nm": 0.16, "colour_CIELAB": {"L*": 83, "a*": -1, "b*": 5, "C*": 5}, "sunlight_absorbed_by_an_opaque_piece_percent": 34, "daylight_through_a_10_nm_film_percent": 16, "width_of_hyperbolic_range_eV": 0.0, "absorption_of_a_small_sphere_in_water_um2_per_um3": {"400 to 700 nm": 12, "700 to 1350 nm": 4.1}, "mean_interband_ε2_from_800_to_2500_nm": 39}, "structure": {"cell": {"a": 2.851, "c": 10.125}, "sites": [["Mo", "1a", 0, 0, 0], ["Rh", "1d", 0.5, 0.5, 0.5], ["Rh", "2h", 0.5, 0.5, 0.1767], ["Zn", "2g", 0, 0, 0.3422]], "relaxed_in": "r²SCAN", "starting_structure": "a calculated one from the Alexandria database"}, "ground_state": {"method": "r²SCAN", "program": "dft", "energy_above_hull_meV_per_atom": 25, "magnetic_order": "none"}, "notes_on_the_results": {"notes": ["The free electrons' plasma energy is 6.00 eV (6.5 across c and 4.8 along c). The plasmon is given for light polarised across c, where the crystal conducts best. That polarisation's ε₁ first rises through zero at 1.33 eV, but with an ε₂ of 30 that is too damped to count as a plasmon. The lowest zero that is sharp, or has little loss, is the plasmon at 12.71 eV.", "For light polarised across c, the ε₂ of the transitions between bands is already over 1 at 0.3 eV, the lowest energy that is looked at, so no onset is given. A clear window, in which it stays under 1 just above the plasmon, is looked for only where the plasmon lies under 5 eV.", "At 633 nm, depending on the polarisation, it reflects 60% across c and 68% along c, a contrast of 8 points.", "The absorption of a small sphere of it in water has no strong, clear peak between 0.5 and 5 eV, but rises to 68 μm² per μm³ by 5 eV. The sphere's plasmon needs ε₁ near −3.5 and a small ε₂.", "From 1.34 eV to 1.62 eV, ε₁ is negative for one polarisation and positive for another, and that is the widest of several such stretches. But to count as hyperbolic it has to be larger in size than ε₂ in both, and no such range is 0.05 eV wide. Within that stretch it comes nearest at 1.44 eV, where ε is 2.5 + 32i across c and −17 + 37i along c."]}, "run_times": {"this_property": ["r²SCAN single point with independent-particle optics (6 atoms, 726 k-points, 363-point k-mesh for the optics, 93 bands, k·p interpolation between the k-points): 61 s on 4 vCPUs (AMD EPYC)."]}}